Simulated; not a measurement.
{"reaction": "InBr3 + NH3 → InBr2(NH2) + HBr", "what": "Exchange of Br in indium tribromide with NH3, in the gas", "ligands": {"NH2": "amido"}, "about": "Each species is calculated as one uncharged molecule in vacuum, in its lowest form found, whatever its form in a real solid, liquid or vapour. Molecules are chosen to fill series, and some have never been made.", "series": ["Exchange of Br in MBr3 with NH3, in the gas", "Exchange of X in InX3 with NH3, in the gas", "Exchange of Br in InBr3 with a co-reactant, in the gas"], "method": {"program": "The DFT code, in Gaussian basis sets, with all electrons and scalar relativity (X2C).", "structures": "Shapes, conformers and spins were searched with the learned potential OrbMol-v2. The lowest few of each spin were then relaxed in PBE0-D3(BJ), which also gave the harmonic vibrations. That used x2c-TZVPPall on C and H, and the energies' basis on other atoms.", "energies": "Single points on those structures, each with a search for lower electronic states, in x2c-TZVPPall (quadruple zeta from K on) with added diffuse functions, and with no counterpoise correction. Open shells are unrestricted, and so is a singlet where that lowers it. Each species has the spin that is lowest in ωB97M-V, which is the main method. ωB97M(2) is a double hybrid.", "CCSD(T)": "On restricted Hartree–Fock orbitals, in x2c-TZVPPall, plus MP2's change on going to x2c-QZVPPall with added diffuse functions. Hf to Hg instead have cc-pwCVTZ-PP and cc-pwCVQZ-PP, with core potentials. The valence is correlated, with any shells just under it, and the rest is frozen. It isn't extrapolated to a complete basis.", "thermal_terms": "An ideal gas at 1 bar, of rigid rotors with PBE0-D3(BJ)'s unscaled harmonic vibrations. The entropy of modes under about 100 cm⁻¹ is damped by Grimme's formula. Only one conformer counts, so entropies and free energies of floppy molecules are rough. All the methods share these terms, and the spin–orbit shift.", "charges_and_bond_orders": "Intrinsic charges and spin populations come from the DFT code's own form of intrinsic atomic orbitals, and bond orders are Wiberg–Mayer indices in similar orbitals.", "spin_orbit_coupling": "Its shift is that of self-consistent two-component PBE0, in a triple-zeta basis with spin–orbit core potentials on heavy atoms. A light degenerate radical has its first-order lowering instead, and a free F, Cl or Br atom has its hydride's shift plus that lowering (an atom's from the DFT code's built-in PBE atom)."}, "check_against_measurements": "This reaction counts as unchecked, as the check had too few cases like it. On 30 measured exchange enthalpies (nearly all the mean, per ligand, of replacing all of a centre's halides, methyls or hydrides with HF or water), ωB97M-V is off by a mean of 5 kJ/mol (11%), and passes the marks that were set beforehand.", "check_of_the_search": "Of 139 random reactions that were searched again, with 2.5 times the effort and other random starts, 0 of 263 species and 2 of 32 saddles came out over 4 kJ/mol lower. The largest fall in a barrier was 41 kJ/mol (13%). The reaction enthalpies moved by a mean of 0.1 kJ/mol (0.04%). That leaves out 1 whose repeat hadn't ended.", "products_less_reactants": {"enthalpy_at_298_K_kJ_per_mol": {"ωB97M-V": 108.1, "PBE0-D3(BJ)": 112.5, "r²SCAN-D4": 110.3, "ωB97M(2)": 109.0, "CCSD(T)": 105.8}, "agreement": "The 5 values agree on its sign. They span 7 kJ/mol, or 6% of ωB97M-V's.", "its_parts_kJ_per_mol": {"ωB97M-V electronic energy": 118.5, "spin–orbit shift": 0.5, "PBE0-D3(BJ) zero-point energy": -10.6, "heating to 298 K": -0.4}, "PBE0-D3(BJ)_entropy_at_298_K_J_per_mol_K": 15, "ωB97M-V_Gibbs_energy_at_1_bar_kJ_per_mol": {"298 K": 103, "500 K": 99, "700 K": 94}, "D3(BJ)_dispersion's_part_of_PBE0's_value_kJ_per_mol": 0.8}, "barrier": {"path": "One step, in the reactant's spin, in which one molecule of the co-reactant binds to the centre, and passes a hydrogen to the leaving ligand's donor atom. No other mechanism was searched, and one may be faster. Any complex of the two reactants isn't calculated here. Where a Lewis acid meets a base such as NH3 or H2O, the barrier from their complex can be higher by 100 kJ/mol or more.", "no_result": "In 48 tries the learned potential OrbMol-v2 found no saddle point that joins these reactants and products. That doesn't show that there is none."}, "species": [{"species": "InBr3", "name": "indium tribromide", "formula": "Br3In", "spin": "singlet", "starts_relaxed": {"by the learned potential": 16, "by DFT, until clearly higher": 3}, "in_PBE0-D3(BJ)": {"bonds_to_the_centre": [{"ligand": "Br", "count": 3, "distances_Å": {"In–Br": 2.436}, "bond_order": 0.98, "relaxed_force_constant_N_per_m": 194, "ligand's_intrinsic_charge_e": -0.27}], "angles_degrees": {"Br–In–Br": [120]}, "centre's_charge_e": {"intrinsic": 0.81, "Bader": 1.43}, "dipole_moment_D": 0.01, "highest_filled_level_eV": -8.71, "orbital_gap_eV": 5.73, "zero_point_energy_kJ_per_mol": 5.9, "entropy_at_298_K_J_per_mol_K": 365, "strongest_harmonic_infrared_bands_[cm⁻¹,km/mol]": [[285, 93]], "atoms_Å": "In 0.000 0.000 0.000; Br 0.646 -1.495 -1.812; Br -0.033 2.409 -0.359; Br -0.618 -0.919 2.170"}}, {"species": "NH3", "name": "ammonia", "formula": "H3N", "smiles": "N", "spin": "singlet"}, {"species": "InBr2(NH2)", "name": "amidodibromoindium", "formula": "H2Br2InN", "spin": "singlet", "starts_relaxed": {"by the learned potential": 24, "by DFT, until clearly higher": 3}, "in_PBE0-D3(BJ)": {"bonds_to_the_centre": [{"ligand": "Br", "count": 2, "distances_Å": {"In–Br": 2.447}, "bond_order": 0.96, "relaxed_force_constant_N_per_m": 185, "ligand's_intrinsic_charge_e": -0.3}, {"ligand": "NH2", "count": 1, "distances_Å": {"In–N": 2.005}, "bond_order": 0.95, "relaxed_force_constant_N_per_m": 254, "ligand's_intrinsic_charge_e": -0.33}], "angles_degrees": {"Br–In–Br": [118], "Br–In–N": [121]}, "centre's_charge_e": {"intrinsic": 0.94, "Bader": 1.49}, "dipole_moment_D": 2.44, "highest_filled_level_eV": -7.96, "orbital_gap_eV": 5.71, "zero_point_energy_kJ_per_mol": 70.0, "entropy_at_298_K_J_per_mol_K": 374, "strongest_harmonic_infrared_bands_[cm⁻¹,km/mol]": [[285, 61], [435, 122], [629, 40], [800, 39], [3673, 27]], "atoms_Å": "In 0.000 0.000 0.000; Br 0.120 -2.438 -0.174; Br 0.177 1.322 -2.052; N -0.045 0.898 1.792; H -0.426 1.833 1.807; H -0.447 0.359 2.546"}}, {"species": "HBr", "name": "hydrogen bromide", "formula": "HBr", "smiles": "Br", "spin": "singlet"}], "run_times": ["search over shapes, conformers and spins, with the learned potential OrbMol-v2, 4 runs (2 to 6 atoms): 10 to 31 s each on 4 vCPUs (AMD EPYC).", "PBE0-D3(BJ) relaxations and vibrations, in the DFT code, 4 runs (2 to 6 atoms): 6 to 561 s each on 4 vCPUs (AMD EPYC).", "single points in four functionals, with PBE0's charges and bond orders, in the DFT code, 4 runs (2 to 6 atoms): 10 to 117 s each on 4 vCPUs (AMD EPYC).", "PBE0 single points without and with spin–orbit coupling, in the DFT code, 4 runs (2 to 6 atoms): 3 to 11 s each on 4 vCPUs (AMD EPYC).", "CCSD(T) in a triple-zeta basis, and MP2 in a quadruple-zeta one, in the DFT code, 2 runs (4 to 6 atoms): 29 to 32 s each on 16 vCPUs (AMD EPYC).", "CCSD(T) in a triple-zeta basis, and MP2 in a quadruple-zeta one, in the DFT code, 2 runs (2 to 4 atoms): 3 s each on 4 vCPUs (AMD EPYC).", "search for the saddle point, with the learned potential OrbMol-v2 (8 atoms): 185 s on 4 vCPUs (AMD EPYC)."]}